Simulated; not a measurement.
{"formula": "Ba3MgPtO6", "space_group": "R-3c", "property": "Seebeck coefficient against doping and temperature", "of": {"carriers": "holes"}, "method": {"name": "Boltzmann equation at a constant relaxation time, on HSE06's bands with spin–orbit coupling, as our own script fitted them to its levels and r²SCAN's", "program": "The DFT code and BoltzTraP2 26.3.1", "known_error": "In our only tests with gaps over 1 eV in r²SCAN, on three oxides and TiCoSb, whose gaps reach 2.2 eV, it fell short of all 14 measured coefficients, typically by a third."}, "notes": ["BoltzTraP2 interpolated the bands from 41 k-points that symmetry leaves distinct, and misses further points near the edges by about 3 meV.", "Each mass is that of one parabolic band with as many holes and the same conductivity or Seebeck coefficient.", "The values without an axis are for grains of all orientations side by side.", "While one sign of carrier conducts, the coefficient depends on how the relaxation time changes with energy, and not on its length. The second set of values has scattering in proportion to the density of states, which in doped crystals missed measurements by more, nearly always falling short, and sometimes had the wrong sign.", "The highest power factor is sought among the dopings of 10¹⁷ to 10²¹ per cm³ that give the coefficient the carriers' own sign, and leave the Fermi level within 0.5 eV of the gap.", "Doping only moves the Fermi level in the static crystal's bands, which is crude at 10²¹ per cm³. Phonon drag and polarons are left out, and whether the crystal can be so doped or so heated isn't calculated.", "The remaining notes are on the crystal's structure and ground state.", "In our tests on compounds of Rh, Ir, Pd, Pt or Au with oxygen or a halogen, the gap in r²SCAN was typically 30 to 50% narrower than HSE06's, which may itself be too wide.", "With spin–orbit coupling a gap in r²SCAN is usually too narrow, so it needn't be nearer the real one than the gap without."], "caution": "Some of these results are doubtful; see the notes after them.", "structure": {"cell": {"a": 10.156, "c": 11.356}, "sites": [["Ba", "18e", 0.3633, 0, 0.25], ["Mg", "6a", 0, 0, 0.25], ["Pt", "6b", 0, 0, 0], ["O", "36f", 0.0172, 0.1619, 0.3836]], "relaxed_in": "r²SCAN", "starting_structure": "a guess, made by putting other elements into another crystal's structure, and relaxing or resizing it with learned potentials"}, "values": {"net_doping_per_cm3": [1e+18, 1e+19, 1e+20, 1e+21], "seebeck_coefficient_microvolt_per_K": {"300 K": [733, 534, 335, 132], "600 K": [772, 573, 375, 172], "900 K": [797, 598, 400, 199]}, "seebeck_coefficient_with_scattering_by_density_of_states_microvolt_per_K": {"300 K": [718, 519, 320, 118], "600 K": [767, 568, 370, 170], "900 K": [802, 604, 406, 208]}, "seebeck_coefficient_by_axis_microvolt_per_K": {"a": {"300 K": [733, 535, 336, 134], "600 K": [777, 579, 380, 179], "900 K": [802, 603, 405, 204]}, "c": {"300 K": [733, 534, 335, 130], "600 K": [768, 569, 370, 167], "900 K": [793, 595, 396, 195]}}, "conductivity_over_relaxation_time_1e18_per_ohm_m_s": {"300 K": [0.0039, 0.039, 0.39, 3.3], "600 K": [0.0023, 0.023, 0.23, 2.0], "900 K": [0.0016, 0.016, 0.16, 1.4]}, "conductivity_over_relaxation_time_by_axis_1e18_per_ohm_m_s": {"a": {"300 K": [0.0025, 0.025, 0.24, 2.1], "600 K": [0.0015, 0.015, 0.15, 1.3], "900 K": [0.0011, 0.011, 0.1, 0.95]}, "c": {"300 K": [0.0069, 0.068, 0.68, 5.8], "600 K": [0.0039, 0.039, 0.39, 3.4], "900 K": [0.0027, 0.027, 0.26, 2.4]}}, "fermi_level_below_the_valence_band_top_eV": {"300 K": [-0.18, -0.12, -0.06, 0.01], "600 K": [-0.4, -0.28, -0.16, -0.03], "900 K": [-0.63, -0.45, -0.27, -0.09]}, "conductivity_mass_in_electron_masses": {"300 K": [7.2, 7.2, 7.3, 8.5], "600 K": [12, 12, 12, 14], "900 K": [18, 18, 18, 20]}, "seebeck_mass_in_electron_masses": {"300 K": [6.4, 6.4, 6.3, 5.1], "600 K": [4.3, 4.3, 4.3, 3.8], "900 K": [3.5, 3.5, 3.5, 3.2]}, "highest_power_factor_over_relaxation_time_1e10_W_per_m_K2_s": {"300 K": 6.9, "600 K": 6.1, "900 K": 5.6}, "doping_at_that_power_factor_per_cm3": {"300 K": 5e+20, "600 K": 7e+20, "900 K": 1e+21}, "seebeck_coefficient_at_that_power_factor_microvolt_per_K": {"300 K": 191, "600 K": 200, "900 K": 202}, "gap_of_these_bands_eV": 4.3}, "ground_state": {"method": "r²SCAN", "program": "dft", "energy_above_hull_meV_per_atom": 0, "magnetic_order": "none"}, "notes_on_the_results": {"notes": ["The holes are so heavy that they may hop rather than move in bands, which the calculation assumes.", "The bands are r²SCAN's, corrected by a fit to HSE06's own levels at 36 k-points. Near the edges the fit misses a point that is left out of it by about 2 meV, on average.", "The bands have a gap of 4.30 eV, against a gap of 2.98 eV in r²SCAN with spin–orbit coupling.", "Within 0.3 eV of their top, the valence bands have maxima at the zone-boundary point k = (0.5, 0.5, 0) (one valley). Here k is in the reciprocal axes of the conventional cell. Valleys with a barrier of under 15 meV between them count as one."]}, "run_times": {"this_property": ["r²SCAN+SOC single point with band energies, 4 runs (22 atoms, 32 k-points): from 13 s (bands at 6 k-points) to 37 s (bands at 48 k-points) on 16 vCPUs (AMD EPYC), summing to 80 s.", "Gaussian-process model of a hybrid's correction to the bands, 3 runs: 1 s each on 4 vCPUs (AMD EPYC), summing to 3 s.", "HSE06+SOC single point with band energies, 5 runs (22 atoms, 3×3×3 k-mesh, bands at 6 k-points, light settings): 91 s to 4.3 min each on 32 vCPUs, summing to 13 min.", "BoltzTraP2, band interpolation and Boltzmann transport (22 atoms, 16 bands, 41 irreducible k-points): 4 s on 4 vCPUs (AMD EPYC).", "BoltzTraP2, band interpolation and search for valleys (22 atoms, 16 bands, 41 irreducible k-points): 2 s on 4 vCPUs (AMD EPYC).", "Together these used 7.5 vCPU-hours."]}}